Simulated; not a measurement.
{"series": "Core levels after a step on hydroxylated bixbyite Y₂O₃(111), with 3.1 bridging OH per nm²: TiL₄ binds at O–H and loses L as HL", "what_changes": "the ligand L", "about": "These values are gathered from the members' own records, and the series may have further members that aren't given here. A pair of members is compared in the methods that have both. The methods disagree on it if two put it in opposite orders, each by more than any stated margin, and it's otherwise too close to tell if one is within that margin. Signs are counted likewise. A percentage is null where the mean size is within the margin. Agreement between methods doesn't show that they're right.", "quantities": [{"quantity": "Ti 2p3/2 binding energy from the clean face's vacuum level, in eV", "methods_and_checks": ["Plane-wave PAW DFT in VASP 6.6.1, as the difference of total energies with and without a core hole, corrected on a surface for the hole's periodic images. Each functional takes the same structure, which r²SCAN+rVV10 in our DFT code relaxed, mostly from a learned potential's proposal. Each element's binding energies are tied to one measured line, so the functionals' agreement on their size shows little, and it's their changes between members that test them. The runs have a frozen core, and on our test molecules r²SCAN's 2p shifts of Al, Si, P and S were on average 6 to 7% larger than all-electron PySCF's, by up to 0.6 eV, and some metals' were off by as large a share or more. A small shift whose initial- and final-state parts nearly cancel can be off by a larger one. A member with unlike atoms of an element gives the sort that its note names. Unless the quantity names an element, that atom can be of another element from one member to the next, as the one that binds comes first. Outside metals each face has its own zero, its vacuum level, so a change of binding energy between faces includes that of their potentials, and spectra wouldn't show it as it stands. Members can differ in their site and coverage, and their own records have the known errors."], "members": [{"member": "Cl", "note": "2p3/2 of Ti in Cl3Ti, bonded to 3 Cl, and to 2 O of the surface; its own record has a doubt; its sort is unchecked against measurements. Its energy was slow to settle, probably as electrons drifted into a level that the hole pulls down, so every functional's value may include some or all of that transfer.", "r²SCAN": 460.82, "HSE06": 460.88, "PBEsol": 460.5}, {"member": "NMe₂", "note": "2p3/2 of Ti in C6H18N3Ti, bonded to 3 N, and to O of the surface; its own record has a doubt; its sort is unchecked against measurements. Its energy was slow to settle, probably as electrons drifted into a level that the hole pulls down, so every functional's value may include some or all of that transfer.", "HSE06": 460.26, "PBEsol": 459.97}]}, {"quantity": "shift from the substrate's own line, of a surface atom that the species has changed, in eV", "methods_and_checks": ["Plane-wave PAW DFT in VASP 6.6.1, as the difference of total energies with and without a core hole, corrected on a surface for the hole's periodic images. Each functional takes the same structure, which r²SCAN+rVV10 in our DFT code relaxed, mostly from a learned potential's proposal. Each element's binding energies are tied to one measured line, so the functionals' agreement on their size shows little, and it's their changes between members that test them. The runs have a frozen core, and on our test molecules r²SCAN's 2p shifts of Al, Si, P and S were on average 6 to 7% larger than all-electron PySCF's, by up to 0.6 eV, and some metals' were off by as large a share or more. A small shift whose initial- and final-state parts nearly cancel can be off by a larger one. A member with unlike atoms of an element gives the sort that its note names. Unless the quantity names an element, that atom can be of another element from one member to the next, as the one that binds comes first. Outside metals each face has its own zero, its vacuum level, so a change of binding energy between faces includes that of their potentials, and spectra wouldn't show it as it stands. Members can differ in their site and coverage, and their own records have the known errors."], "members": [{"member": "Cl", "note": "1s of surface O bonded to Y, and to Ti of the species; its own record has a doubt; its sort is unchecked against measurements", "r²SCAN": 0.89, "HSE06": 0.97, "PBEsol": 0.78}, {"member": "NMe₂", "note": "3d5/2 of surface Y bonded to 5 O, and to N of the species; its own record has a doubt; its sort is unchecked against measurements", "r²SCAN": 0.13, "HSE06": 0.14, "PBEsol": 0.1}], "agreement": {"margin": 0.1, "all methods": {"on_each_member's_sign": {"agree": 1, "disagree": 0, "too_close_to_tell": 1}, "on_each_pair's_order": {"agree": 1, "disagree": 0}}, "HSE06 against r²SCAN": {"on_each_member's_sign": {"agree": 2, "disagree": 0}, "on_each_pair's_order": {"agree": 1, "disagree": 0}, "mean_difference": 0.045, "mean_absolute_difference_as_percent_of_the_mean_size": 8.8, "mean_absolute_difference_in_changes_between_members_as_percent_of_their_mean_size": 9.2}, "PBEsol against r²SCAN": {"on_each_member's_sign": {"agree": 1, "disagree": 0, "too_close_to_tell": 1}, "on_each_pair's_order": {"agree": 1, "disagree": 0}, "mean_difference": -0.07, "mean_absolute_difference_as_percent_of_the_mean_size": 13.7, "mean_absolute_difference_in_changes_between_members_as_percent_of_their_mean_size": 10.5}}}]}